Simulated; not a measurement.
{"formula": "Y4Pd3Pt", "space_group": "Pmm2", "property": "plasma frequency and Fermi velocity", "method": {"name": "r²SCAN", "program": "The DFT code and BoltzTraP2 26.3.1", "known_error": "In our tests on 28 metals, its plasma frequencies missed the measured ones by 13% in the median and were mostly too high, most of all in the magnets Fe and FeSn, at 1.7 and 2.6 times the measured."}, "notes": ["BoltzTraP2 interpolated the bands from 1365 irreducible k-points. The sums over the Fermi surface are at 300 K, without spin–orbit coupling. The plasma frequency is Drude's, unscreened. All electrons are taken to have one mean free path λ, which isn't calculated. Correlations that make electrons heavier are left out."], "structure": {"cell": {"a": 3.757, "b": 4.53, "c": 10.465}, "sites": [["Y", "1a", 0, 0, 0], ["Y", "1b", 0, 0.5, 0.2718], ["Y", "1c", 0.5, 0, 0.5001], ["Y", "1d", 0.5, 0.5, 0.7774], ["Pd", "1a", 0, 0, 0.7209], ["Pd", "1b", 0, 0.5, 0.5522], ["Pd", "1c", 0.5, 0, 0.225], ["Pt", "1d", 0.5, 0.5, 0.0516]], "relaxed_in": "r²SCAN", "starting_structure": "a calculated one from the Alexandria database"}, "values": {"plasma_frequency_eV": 4.41, "rms_fermi_velocity_1e5_m_per_s": 5.16, "resistivity_times_mean_free_path_1e-16_ohm_m2": 13.9, "lowest_plasma_frequency_eV": 3.06, "highest_plasma_frequency_eV": 5.28, "resistivity_times_mean_free_path_along_best_axis_1e-16_ohm_m2": 9.85, "resistivity_times_mean_free_path_along_worst_axis_1e-16_ohm_m2": 29.4}, "ground_state": {"method": "r²SCAN", "program": "dft", "energy_above_hull_meV_per_atom": 2, "magnetic_order": "none"}, "notes_on_the_results": {"notes": ["The plasma frequency is 5.28 eV along b, 4.58 along a and 3.06 along c, with a root mean square of 4.41. On their own k-mesh, these sums have 0.62 states per eV and atom at the Fermi level.", "The resistivity times λ is 9.85 × 10⁻¹⁶ Ω m² along b, 12.5 along a and 29.4 along c, with a harmonic mean of 13.9."]}, "run_times": {"this_property": ["r²SCAN single point with band energies (8 atoms, 252 k-points, bands at 90 k-points): 31 s on 4 vCPUs (AMD EPYC).", "r²SCAN single point with band energies, 7 runs (8 atoms, 252 k-points): from 11 s (bands at 210 k-points) to 29 s (bands at 320 k-points) on 16 vCPUs (AMD EPYC), summing to 2.5 min.", "BoltzTraP2, band interpolation and Boltzmann transport, 4 runs (8 atoms, 6 bands): from 4 s (90 irreducible k-points) to 10 s (1,365 irreducible k-points) on 4 vCPUs (AMD EPYC), summing to 24 s.", "Together these used 43 vCPU-minutes."]}}